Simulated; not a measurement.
{"material": "amorphous SiO₂/largely crystalline HfO₂ with an oxide layer of 75% Mg and 25% Ba", "family": "dipole layers between amorphous silica and largely crystalline hafnia", "design": {"dopant": "Mg", "codopant": "Ba", "share": 25}, "added_cations_1e14_per_cm2": {"Ba": 1.81, "Mg": 5.44}, "method": "Learned potentials made this structure. NEP89 quenched the two films, and PET-MAD relaxed them, and then, with every mass set to 25 u, melted the middle of the stack at 5000 K, held it at 3200 K for 4.5 ps, cooled it to 1400 K in 9 ps and then to 100 K, and relaxed it. r²SCAN at 500 eV (PAW, Γ point, dipole correction) then relaxed it for up to 12 steps, towards 0.12 eV/Å. Atoms tagged 0 stayed where the potentials put them, and those tagged 2 moved as one body. The undoped stacks' and crystalline oxides' values were calculated beforehand in the DFT code, with the same PAW files. A threshold shift is the vacuum step of a blank, which is the same stack with a layer of HfO₂, less this stack's.", "check_against_measurements": "This method missed its check: for six elements, differences between mean shifts were 0.32 V off, where 0.25 was allowed and predicting no change gives 0.44. That supports a large change's direction, and not its size. The other quantities are unchecked. No measured shift was compared for Ba.", "limits": "There is no silicon channel, gate metal or fixed charge, and the layer was put at the interface by hand. The potentials have no explicit long-range electrostatics. PET-MAD's energies favour large dipoles more than r²SCAN's do, so it probably exaggerates differences between layers. The slab's free faces can set its gap. The melt's height is fixed by an assumed volume for each oxide, which the added thickness mostly repeats.", "note": "This is one small glass. Its step scatters from glass to glass by 0.6 to 1.2 V, depending on the layer, so only the mean of many is a prediction. A state's shares are as the DFT code divides it among the atoms, and another division would give other shares.", "zero_of_the_shifts": "The blank only adds HfO₂ to HfO₂, which should shift nothing, yet its vacuum step lies 0.26 ± 0.05 V from that of the stack with no layer, for an unknown cause. So the zero of these shifts is unsure by about that much, and those from the blank were mostly more negative than the measured ones.", "threshold_shift_of_all_cells_V": {"mean": -0.705, "standard_error": 0.079, "cells": 128, "mean_from_the_stack_with_no_layer": -0.441}, "r2SCAN": {"vacuum_step_hafnia_less_silica_eV": -1.626, "slab_gap_eV": 4.542, "highest_filled_state_shares": {"Si": 0.03, "O": 0.96, "Hf": 0.0, "Ba": 0.0, "Mg": 0.01}, "lowest_empty_state_shares": {"Si": 0.0, "O": 0.4, "Hf": 0.6, "Ba": 0.0, "Mg": 0.0}, "threshold_shift_V": -0.152, "largest_force_left_eV_per_angstrom": 0.078, "dopants": {"Ba": {"effective_coordination_number": 6.02, "oxygen_bond_angstrom": 2.744, "share_of_its_oxygens_on_Si": 0.58, "share_of_its_oxygens_on_Hf": 0.5}, "Mg": {"effective_coordination_number": 3.91, "oxygen_bond_angstrom": 1.981, "share_of_its_oxygens_on_Si": 0.61, "share_of_its_oxygens_on_Hf": 0.39}}, "Si_O_Si_bridges": 43, "oxygens_on_one_Si": 10, "O_O_bonds": 0}, "structure_from_the_learned_potentials": {"cell_angstrom": [10.5, 10.5, 28.0], "elements": "Si O O Si O O O O O O O O O O Si O O O O Si O Si O Si O O O Si O O Si O Si Si O O O O O Si O O Si Si Si Si Si O O O O O O Si Si O O O Si Si Si Si O O O O O O Si Si O O O O O Hf O O Hf Hf O O O Hf Hf O Hf O Hf O O Hf O O O O O O O O O O Hf Hf O Hf O Hf Hf Hf O O Hf O O O O O O O O Hf O O O O O O Hf O O Hf O Hf Hf O Hf O Hf Hf Hf O O O O O O O Ba Mg Mg O Mg O Mg Mg Ba O O Mg", "tags": "0110000011001011011111110101001001100110111010111110011011000011000001101222211212122212221112222212212111211111211122111211212112221111222121221111111111111111", "positions_angstrom": [[5.218, 5.362, 7.814], [0.666, 4.81, 12.151], [9.088, 0.632, 10.44], [4.324, 3.213, 5.925], [1.137, 1.319, 5.74], [6.629, 0.207, 5.943], [0.399, 10.289, 7.895], [4.559, 6.758, 7.255], [1.588, 5.274, 8.469], [0.696, 2.165, 12.372], [2.836, 3.386, 5.283], [2.194, 7.564, 6.471], [0.999, 8.714, 9.859], [7.838, 1.337, 8.06], [1.49, 3.682, 8.998], [10.498, 6.415, 10.063], [4.456, 1.588, 6.054], [8.928, 8.817, 9.386], [7.644, 5.53, 10.879], [8.447, 3.69, 14.13], [5.373, 5.342, 9.418], [4.535, 9.69, 9.265], [4.015, 0.082, 10.563], [6.601, 2.594, 11.809], [0.028, 6.51, 5.322], [7.344, 3.682, 15.344], [10.154, 7.907, 7.476], [1.178, 7.453, 10.87], [5.563, 3.87, 5.049], [4.366, 4.037, 7.347], [0.117, 1.629, 13.803], [4.326, 9.26, 6.102], [7.028, 4.199, 5.75], [10.45, 5.386, 8.731], [8.427, 8.911, 12.046], [3.38, 8.829, 8.467], [7.637, 2.713, 5.959], [5.181, 8.345, 9.989], [5.799, 1.227, 12.157], [1.472, 2.885, 6.019], [5.212, 6.413, 11.807], [4.81, 8.948, 12.436], [4.439, 7.749, 11.302], [0.607, 7.782, 6.152], [1.597, 3.513, 11.985], [0.201, 0.11, 6.273], [8.333, 9.631, 10.663], [5.682, 3.947, 11.774], [9.844, 2.909, 14.554], [7.742, 2.819, 12.925], [2.835, 7.368, 11.103], [1.792, 2.91, 7.611], [9.182, 0.542, 5.962], [6.093, 5.317, 10.883], [7.759, 1.164, 9.633], [9.522, 5.233, 7.372], [7.17, 2.499, 10.299], [2.169, 3.287, 10.408], [10.381, 8.952, 8.708], [7.81, 1.194, 6.458], [5.103, 0.162, 6.495], [3.623, 8.076, 7.041], [10.359, 3.848, 9.34], [6.905, 10.305, 10.096], [5.194, 0.178, 8.103], [0.514, 9.245, 5.438], [6.644, 5.122, 7.046], [0.252, 3.848, 5.546], [9.777, 5.136, 5.785], [4.591, 0.116, 12.104], [2.819, 3.603, 13.044], [8.309, 4.967, 5.063], [1.836, 9.94, 17.243], [5.398, 8.473, 21.127], [5.399, 5.754, 20.942], [1.901, 7.009, 22.524], [1.9, 5.755, 20.942], [3.642, 7.107, 18.956], [8.856, 6.121, 18.834], [5.396, 1.753, 22.516], [7.171, 9.864, 19.207], [3.646, 0.46, 22.88], [5.283, 9.912, 17.282], [7.147, 9.591, 21.412], [0.148, 4.346, 21.43], [1.895, 3.228, 21.134], [3.607, 8.548, 17.433], [7.145, 2.9, 22.95], [8.895, 1.753, 22.518], [8.898, 3.232, 21.137], [8.91, 10.025, 17.204], [3.457, 3.421, 17.441], [5.43, 4.47, 17.331], [7.147, 8.155, 22.946], [1.891, 0.505, 20.929], [8.902, 5.759, 20.948], [8.895, 0.506, 20.929], [1.9, 8.475, 21.126], [0.118, 1.872, 19.201], [0.146, 2.9, 22.951], [5.396, 0.502, 20.928], [8.809, 5.18, 13.658], [3.648, 4.343, 21.422], [1.876, 0.736, 18.792], [0.194, 4.624, 19.337], [5.373, 5.965, 18.768], [3.649, 8.157, 22.945], [1.877, 6.047, 18.804], [7.369, 3.56, 17.412], [0.144, 3.346, 17.792], [9.064, 4.764, 17.316], [3.587, 4.614, 19.234], [5.399, 7.007, 22.525], [0.121, 7.162, 19.039], [5.369, 7.322, 17.124], [3.566, 9.841, 19.255], [7.145, 0.459, 22.885], [3.651, 5.712, 22.897], [3.486, 8.75, 15.414], [7.07, 7.128, 18.984], [1.76, 2.2, 17.341], [3.649, 9.592, 21.408], [7.239, 4.602, 19.23], [3.812, 1.849, 18.684], [7.149, 5.712, 22.902], [3.99, 3.038, 15.606], [8.899, 8.478, 21.134], [0.107, 9.862, 19.191], [8.862, 0.77, 18.771], [5.398, 3.227, 21.131], [0.156, 5.712, 22.906], [1.895, 1.753, 22.517], [9.003, 2.241, 17.31], [5.367, 0.588, 18.864], [7.04, 8.59, 17.384], [0.056, 8.781, 15.208], [0.15, 9.593, 21.41], [0.143, 0.458, 22.886], [8.901, 7.01, 22.531], [0.093, 8.583, 17.494], [7.148, 4.346, 21.428], [1.797, 7.395, 17.193], [3.646, 2.901, 22.946], [0.153, 8.156, 22.944], [8.844, 7.492, 17.229], [9.591, 0.385, 13.734], [0.535, 7.603, 12.336], [1.785, 4.706, 17.213], [5.157, 4.914, 14.389], [10.007, 9.036, 13.121], [3.07, 2.078, 14.21], [6.984, 9.108, 15.378], [5.131, 9.386, 14.639], [3.868, 0.43, 13.507], [1.838, 9.841, 15.238], [9.37, 5.52, 11.712], [0.669, 5.979, 14.594], [6.88, 1.872, 18.491], [1.4, 1.16, 14.674], [8.754, 9.971, 15.263]]}, "structure_after_r2SCAN": {"cell_angstrom": [10.5, 10.5, 28.0], "elements": "Si O O Si O O O O O O O O O O Si O O O O Si O Si O Si O O O Si O O Si O Si Si O O O O O Si O O Si Si Si Si Si O O O O O O Si Si O O O Si Si Si Si O O O O O O Si Si O O O O O Hf O O Hf Hf O O O Hf Hf O Hf O Hf O O Hf O O O O O O O O O O Hf Hf O Hf O Hf Hf Hf O O Hf O O O O O O O O Hf O O O O O O Hf O O Hf O Hf Hf O Hf O Hf Hf Hf O O O O O O O Ba Mg Mg O Mg O Mg Mg Ba O O Mg", "tags": "0110000011001011011111110101001001100110111010111110011011000011000001101222211212122212221112222212212111211111211122111211212112221111222121221111111111111111", "positions_angstrom": [[5.218, 5.362, 7.814], [0.634, 4.953, 11.999], [8.878, 0.617, 10.499], [4.324, 3.213, 5.925], [1.137, 1.319, 5.74], [6.629, 0.207, 5.943], [0.399, 10.289, 7.895], [4.559, 6.758, 7.255], [1.562, 5.276, 8.489], [0.335, 2.341, 12.258], [2.836, 3.386, 5.283], [2.194, 7.564, 6.471], [1.003, 8.707, 9.838], [7.838, 1.337, 8.06], [1.449, 3.678, 8.982], [10.404, 6.455, 10.006], [4.456, 1.588, 6.054], [8.912, 8.848, 9.353], [7.553, 5.48, 10.804], [8.21, 3.709, 13.974], [5.283, 5.32, 9.415], [4.561, 9.67, 9.25], [3.977, 0.074, 10.502], [6.475, 2.556, 11.738], [0.028, 6.51, 5.322], [6.902, 3.675, 14.961], [10.154, 7.907, 7.476], [1.121, 7.432, 10.839], [5.563, 3.87, 5.049], [4.366, 4.037, 7.347], [-0.235, 1.646, 13.626], [4.326, 9.26, 6.102], [7.028, 4.199, 5.75], [10.425, 5.393, 8.724], [8.171, 8.798, 11.939], [3.38, 8.829, 8.467], [7.637, 2.713, 5.959], [5.148, 8.288, 9.968], [5.716, 1.187, 12.178], [1.472, 2.885, 6.019], [5.136, 6.379, 11.789], [4.684, 8.914, 12.375], [4.365, 7.708, 11.259], [0.607, 7.782, 6.152], [1.411, 3.556, 11.899], [0.201, 0.11, 6.273], [8.17, 9.586, 10.589], [5.569, 3.92, 11.756], [9.56, 2.877, 14.561], [7.751, 2.803, 12.685], [2.771, 7.29, 11.073], [1.792, 2.91, 7.611], [9.182, 0.542, 5.962], [6.006, 5.288, 10.867], [7.608, 1.136, 9.604], [9.522, 5.233, 7.372], [6.902, 2.444, 10.186], [2.093, 3.247, 10.393], [10.381, 8.952, 8.708], [7.81, 1.194, 6.458], [5.103, 0.162, 6.495], [3.623, 8.076, 7.041], [10.32, 3.853, 9.324], [6.759, 10.239, 9.982], [5.194, 0.178, 8.103], [0.514, 9.245, 5.438], [6.644, 5.122, 7.046], [0.252, 3.848, 5.546], [9.777, 5.136, 5.785], [4.508, 0.074, 12.043], [2.596, 3.551, 12.997], [8.309, 4.967, 5.063], [1.259, 9.826, 16.896], [4.784, 8.347, 20.709], [4.786, 5.628, 20.524], [1.288, 6.883, 22.106], [1.287, 5.629, 20.524], [3.032, 6.976, 18.574], [8.268, 5.997, 18.434], [4.782, 1.627, 22.098], [6.531, 9.752, 18.782], [3.032, 0.334, 22.462], [4.63, 9.854, 16.787], [6.533, 9.465, 20.995], [-0.465, 4.22, 21.012], [1.282, 3.102, 20.716], [3.003, 8.417, 17.084], [6.531, 2.775, 22.532], [8.281, 1.627, 22.1], [8.284, 3.106, 20.719], [8.34, 9.936, 16.824], [2.886, 3.281, 17.119], [4.854, 4.448, 16.939], [6.533, 8.029, 22.528], [1.278, 0.379, 20.511], [8.288, 5.634, 20.53], [8.281, 0.38, 20.511], [1.286, 8.349, 20.708], [-0.5, 1.764, 18.731], [-0.468, 2.774, 22.533], [4.782, 0.376, 20.51], [8.71, 5.161, 13.54], [3.034, 4.217, 21.004], [1.265, 0.646, 18.402], [-0.384, 4.475, 18.886], [4.788, 5.884, 18.388], [3.036, 8.031, 22.527], [1.268, 5.904, 18.403], [6.743, 3.461, 17.026], [-0.469, 3.22, 17.288], [8.451, 4.659, 16.924], [2.998, 4.491, 18.849], [4.785, 6.881, 22.107], [-0.474, 7.038, 18.66], [4.788, 7.259, 16.763], [2.991, 9.703, 18.851], [6.531, 0.333, 22.467], [3.038, 5.586, 22.479], [2.876, 8.55, 15.055], [6.489, 7.012, 18.614], [1.191, 2.093, 16.942], [3.035, 9.466, 20.991], [6.64, 4.48, 18.835], [3.177, 1.728, 18.386], [6.535, 5.586, 22.485], [3.694, 2.748, 15.454], [8.285, 8.352, 20.717], [-0.502, 9.758, 18.815], [8.235, 0.683, 18.366], [4.785, 3.102, 20.713], [-0.458, 5.587, 22.488], [1.281, 1.627, 22.099], [8.347, 2.134, 16.92], [4.743, 0.468, 18.434], [6.484, 8.484, 17.014], [-0.472, 8.721, 14.933], [-0.464, 9.468, 20.993], [-0.47, 0.333, 22.468], [8.287, 6.884, 22.113], [-0.511, 8.493, 17.144], [6.534, 4.22, 21.01], [1.194, 7.281, 16.832], [3.032, 2.775, 22.528], [-0.461, 8.03, 22.526], [8.253, 7.396, 16.864], [9.233, 0.413, 13.504], [0.456, 7.696, 12.27], [1.251, 4.601, 16.769], [4.635, 4.864, 14.175], [9.76, 9.035, 12.936], [2.767, 1.926, 14.025], [6.47, 9.025, 15.064], [4.584, 9.372, 14.564], [3.662, 0.369, 13.368], [1.31, 9.72, 14.937], [9.256, 5.496, 11.622], [0.515, 6.062, 14.45], [6.233, 1.766, 18.088], [1.074, 1.044, 14.36], [8.199, 9.9, 14.864]]}, "run_times": ["melt and quench of 2 cells with the learned potential PET-MAD, 64 runs (160 atoms): 1,922 to 4,741 s each on 4 vCPUs (AMD EPYC, Intel Xeon).", "r²SCAN relaxation, 128 runs (160 atoms): 96 to 1,049 s each on 16 vCPUs (AMD EPYC, Intel Xeon).", "HSE06 single point, 4 runs (160 atoms): 416 to 700 s each on 16 vCPUs (AMD EPYC, Intel Xeon)."]}